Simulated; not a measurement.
{"title": "Ga in place of In, by its depth in InN(10-10)", "sort": "surface segregation", "process": "epitaxy on InN from the vapour, or its doping, pretreatment or contamination", "equation": "Ga (deep) + In (shallow) → Ga (shallow) + In (deep)", "surface": "InN(10-10): the unreconstructed m-plane. It is clean.", "series": [{"series": "surface segregation, as the crystal changes (dopant: Ga; its sublattice: cation sites; face: (10-10); cover: none)", "what_changes": "the crystal", "here": "InN"}, {"series": "surface segregation, as the dopant changes (its sublattice: cation sites; crystal: InN; face: (10-10); cover: none)", "what_changes": "the dopant", "here": "Ga"}, {"series": "surface segregation, as the face changes (dopant: Ga; its sublattice: cation sites; crystal: InN; cover: none)", "what_changes": "the face", "here": "(10-10)"}], "method": {"slab": "The slab has 10 atomic layers, and was built at the bulk's r²SCAN+rVV10 lattice constants. Its lowest two layers are held, as is the underside's ending of H. The top's reconstruction and cover were chosen, and weren't tested against others. The dopant was relaxed from the lattice's sites. No other form, such as an interstitial, was searched for. For this record DFT relaxed all but the 48 held atoms of the slab's 176 (GaIn₇₉N₈₀H₁₆), in a periodic cell of 14.15 by 11.41 Å at 90° (1.61 nm²) that is 27.5 Å high.", "dft": "Plane-wave PAW DFT in our DFT code, with a cutoff of 510 eV (around which the plane waves fade out), a 2×2 mesh of k-points shifted from Γ by 0.5 and 0.5 of a step, Gaussian smearing of 0.02 eV and a dipole correction. Structures were converged on r²SCAN+rVV10's own forces, to 0.03 eV/Å unless a doubt says otherwise, by our optimiser, in which a learned potential only chooses the next point. Each energy is then a single point with a search for lower electronic states, magnetic ones included. The values in HSE06-D3(BJ), rev-vdW-DF2 and RPBE are such single points on r²SCAN+rVV10's structures, and not those methods' own minima or saddles. RPBE has no dispersion term, so can put a state that dispersion binds, as it does a large adsorbed molecule, far too high.", "search": "Each slab was relaxed by DFT from the built lattice, with no search for rebuilt forms, so a lower form may exist."}, "known_errors": ["This sort of step missed our check against measurements. Against 6 measured segregation enthalpies on Si(001) and Ge(001), r²SCAN+rVV10 was off by 0.29 eV on average (53% of their mean size), and too low in 4. On the same structures the error was 0.30 eV (53%) in HSE06-D3(BJ), 0.26 eV (47%) in rev-vdW-DF2, 0.28 eV (51%) in RPBE. Of 9 differences over 0.3 eV between those cases, r²SCAN+rVV10 had the right sign in 8, and was off by 0.39 eV (72%) on average. The references are all one laboratory's, from growth that may not have reached equilibrium, and no compound was checked.", "On our structures, mostly of non-metals, VASP's single points repeated 133 of r²SCAN+rVV10's barriers to 0.008 eV on average (1% of their mean size), and 159 reaction energies to 0.012 eV (1%). A finer k-mesh moved such values by under 0.01 eV on average (under 1%), and by 0.17 eV at most.", "Segregation energies can depend more on the k-mesh than that average, where the dopant gives a carrier. A dopant can also give its carrier to the surface's own states, and its energy then needn't have levelled off by the deep reference's layer.", "Energies are electronic ones, extrapolated to no smearing, with no zero-point, thermal or entropy terms and no spin–orbit coupling. They hold for this slab and coverage, and the slab's size wasn't varied for this case."], "values": [{"quantity": "segregation energy to the top atomic layer", "definition": "The neutral slab's energy with the Ga atom there, less that with it in the sixth atomic layer, so it's negative where the shallower site is favoured. There is one Ga atom to 161 Å² of the face, so neither state is the dilute bulk's.", "eV": {"r²SCAN+rVV10": -0.26, "HSE06-D3(BJ)": -0.27, "rev-vdW-DF2": -0.2, "RPBE": -0.24}, "agreement": "The slab's 3 methods with dispersion agree on the sign, and span 0.07 eV, or 27% of r²SCAN+rVV10's value. RPBE, without dispersion, has the same sign as r²SCAN+rVV10."}, {"quantity": "segregation energy to the second atomic layer", "definition": "As for the value before, at this site.", "eV": {"r²SCAN+rVV10": -0.22, "HSE06-D3(BJ)": -0.23, "rev-vdW-DF2": -0.2, "RPBE": -0.18}, "agreement": "The slab's 3 methods with dispersion agree on the sign, and span 0.03 eV, or 14% of r²SCAN+rVV10's value. RPBE, without dispersion, has the same sign as r²SCAN+rVV10."}, {"quantity": "segregation energy to the third atomic layer", "definition": "As for the value before, at this site.", "eV": {"r²SCAN+rVV10": 0.0, "HSE06-D3(BJ)": -0.01, "rev-vdW-DF2": 0.01, "RPBE": -0.01}, "agreement": "The slab's 3 methods with dispersion lie on both sides of zero, and span 0.02 eV."}, {"quantity": "segregation energy to the fourth atomic layer", "definition": "As for the value before, at this site.", "eV": {"r²SCAN+rVV10": -0.03, "HSE06-D3(BJ)": -0.03, "rev-vdW-DF2": -0.02, "RPBE": -0.02}, "agreement": "The slab's 3 methods with dispersion agree on the sign, and span 0.01 eV."}], "states": {"about": "All of these are r²SCAN+rVV10's, unless a key names another method. An atom's number is its place in the cell, and a bonded neighbour is any atom within about 1.3 times the sum of the covalent radii, which at a saddle can be a mere contact. A slab's gap and edges are those of the whole thin slab at its k-points, surface states and underside included, so they aren't the material's own. Those points omit Γ, so they can overstate even the slab's gap, and serve only to compare states. The dipole is the whole cell's, and is positive where its positive end is on top.", "each": [{"state": "Ga in the top atomic layer", "formula": "GaIn₇₉N₈₀H₁₆", "forms_relaxed_by_dft": 1, "bonded_neighbours_Å": {"Ga2": "N6 1.82, N23 1.92, N22 1.92"}, "bader_charges_e": {"Ga2": 1.51}, "gap_eV": {"r²SCAN+rVV10": 1.13, "HSE06-D3(BJ)": 1.72}, "band_edges_from_the_vacuum_eV": {"r²SCAN+rVV10": {"highest_filled": -5.47, "lowest_empty": -4.34}, "HSE06-D3(BJ)": {"highest_filled": -5.8, "lowest_empty": -4.08}}, "dipole_e_Å": 0.48, "positions_Å": "Ga2 5.31 3.00 20.44; N6 5.31 4.79 20.77; N22 3.67 2.16 19.92; N23 6.95 2.16 19.92"}, {"state": "Ga in the second atomic layer", "formula": "GaIn₇₉N₈₀H₁₆", "forms_relaxed_by_dft": 1, "bonded_neighbours_Å": {"Ga18": "N13 1.91, N14 1.91, N22 1.98, N46 2.03"}, "bader_charges_e": {"Ga18": 1.67}, "gap_eV": {"r²SCAN+rVV10": 1.13, "HSE06-D3(BJ)": 1.73}, "band_edges_from_the_vacuum_eV": {"r²SCAN+rVV10": {"highest_filled": -5.37, "lowest_empty": -4.24}, "HSE06-D3(BJ)": {"highest_filled": -5.69, "lowest_empty": -3.96}}, "dipole_e_Å": 0.58, "positions_Å": "N13 1.92 -0.60 20.72; N14 5.16 -0.60 20.72; Ga18 3.54 -0.03 19.87; N22 3.54 1.95 19.85; N46 3.54 -0.67 17.95"}, {"state": "Ga in the third atomic layer", "formula": "GaIn₇₉N₈₀H₁₆", "forms_relaxed_by_dft": 1, "bonded_neighbours_Å": {"Ga34": "N38 1.97, N53 1.97, N54 1.97, N22 2.02"}, "bader_charges_e": {"Ga34": 1.63}, "gap_eV": {"r²SCAN+rVV10": 1.13, "HSE06-D3(BJ)": 1.72}, "band_edges_from_the_vacuum_eV": {"r²SCAN+rVV10": {"highest_filled": -5.46, "lowest_empty": -4.34}, "HSE06-D3(BJ)": {"highest_filled": -5.78, "lowest_empty": -4.07}}, "dipole_e_Å": 0.49, "positions_Å": "N22 3.54 2.15 19.67; Ga34 3.54 2.86 17.78; N38 3.54 4.83 17.86; N53 1.90 2.19 16.90; N54 5.17 2.19 16.90"}, {"state": "Ga in the fourth atomic layer", "formula": "GaIn₇₉N₈₀H₁₆", "forms_relaxed_by_dft": 1, "bonded_neighbours_Å": {"Ga50": "N47 1.97, N46 1.97, N78 1.99, N54 1.99"}, "bader_charges_e": {"Ga50": 1.65}, "gap_eV": {"r²SCAN+rVV10": 1.13, "HSE06-D3(BJ)": 1.72}, "band_edges_from_the_vacuum_eV": {"r²SCAN+rVV10": {"highest_filled": -5.41, "lowest_empty": -4.28}, "HSE06-D3(BJ)": {"highest_filled": -5.73, "lowest_empty": -4.01}}, "dipole_e_Å": 0.54, "positions_Å": "N46 3.68 -0.65 17.76; N47 6.93 -0.65 17.76; Ga50 5.31 -0.03 16.83; N54 5.31 1.96 16.82; N78 5.31 -0.66 14.95"}, {"state": "Ga in the sixth atomic layer", "formula": "GaIn₇₉N₈₀H₁₆", "forms_relaxed_by_dft": 1, "bonded_neighbours_Å": {"Ga82": "N110 1.98, N78 1.98, N77 1.98, N86 1.99"}, "bader_charges_e": {"Ga82": 1.65}, "gap_eV": {"r²SCAN+rVV10": 1.12, "HSE06-D3(BJ)": 1.71}, "band_edges_from_the_vacuum_eV": {"r²SCAN+rVV10": {"highest_filled": -5.42, "lowest_empty": -4.3}, "HSE06-D3(BJ)": {"highest_filled": -5.74, "lowest_empty": -4.03}}, "dipole_e_Å": 0.53, "positions_Å": "N77 1.91 -0.66 14.70; N78 5.16 -0.66 14.70; Ga82 3.54 -0.02 13.76; N86 3.54 1.97 13.76; N110 3.54 -0.66 11.89"}]}, "run_times": ["r²SCAN+rVV10 relaxation in our DFT code, with the learned potential PET-MAD choosing the steps, 5 runs (176 atoms): 157 to 285 s each on 16 vCPUs (AMD EPYC).", "r²SCAN+rVV10 single point in our DFT code, with a search for lower electronic states, 5 runs (176 atoms): 296 to 540 s each on 16 vCPUs (AMD EPYC, Intel Xeon).", "rev-vdW-DF2 single point in our DFT code, with a search for lower electronic states, 5 runs (176 atoms): 251 to 474 s each on 16 vCPUs (AMD EPYC).", "RPBE single point in our DFT code, with a search for lower electronic states, 5 runs (176 atoms): 265 to 746 s each on 16 vCPUs (AMD EPYC, Intel Xeon).", "HSE06-D3(BJ) single point in our DFT code, with a search for lower electronic states, 5 runs (176 atoms): 781 to 2,346 s each on 32 vCPUs (AMD EPYC, AMD EPYC 9755, Intel Xeon)."]}